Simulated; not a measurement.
{"formula": "Na3NiO3", "space_group": "P-1", "property": "refractive index and optical absorption", "method": {"name": "r²SCAN+U by independent particles, moved to HSE06's gap, without excitons, local fields, phonons or spin–orbit coupling", "program": "dft", "known_error": "We have no test on magnets, and in our tests on 54 other crystals with direct gaps over 1.2 eV, it missed the refractive index measured below the gap by 3% on average."}, "notes": ["In a magnet one shift for all transitions is crude, and those within an ion's own shell, which colour many such crystals, are missing.", "The onsets share the error of HSE06's gap. In our tests on 44 magnetic insulators of 3d metals, HSE06 missed the measured gap, mostly an edge of absorption, by 0.7 eV on average, and was usually too wide.", "The remaining notes are on the crystal's structure and ground state.", "In our tests on oxides, the gap in r²SCAN with a U missed measured ones by 0.5 eV on average, and was about as often too wide as too narrow.", "r²SCAN+U can choose the wrong magnetic order, or give one to a crystal that really has none."], "values": {"refractive_index_at_long_wavelengths": 1.79, "electronic_permittivity": 3.2, "refractive_index_at_589_nm": 1.88, "refractive_index_at_589_nm_by_polarisation": {"at 53° from a": 1.7, "at 38° from a": 1.91, "at 28° from b": 2.01}, "birefringence_at_long_wavelengths": 0.241, "birefringence_at_589_nm": 0.31, "abbe_number": 11, "onset_of_direct_absorption_at_1_per_μm_eV": 3.29, "onset_above_band_gap_eV": 0.12, "onset_of_direct_absorption_at_10_per_μm_eV": 3.58, "direct_absorption_at_589_nm_per_μm": 0, "efficiency_of_an_ideal_solar_cell_0.5_μm_thick_by_direct_absorption_percent": 2.4}, "structure": {"cell": {"a": 5.712, "b": 5.816, "c": 6.288, "alpha": 64.71, "beta": 89.17, "gamma": 85.99}, "sites": [["Na", "2i", 0.0587, 0.2697, 0.4429], ["Na", "2i", 0.1397, 0.2638, 0.9836], ["Na", "2i", 0.4364, 0.7599, 0.7448], ["Ni", "2i", 0.3719, 0.6858, 0.3131], ["O", "2i", 0.2423, 0.5948, 0.102], ["O", "2i", 0.2556, 0.9668, 0.3465], ["O", "2i", 0.3067, 0.4189, 0.629]], "relaxed_in": "r²SCAN+U (U = 2.4 eV on Ni)", "starting_structure": "a calculated one from the Materials Project"}, "ground_state": {"method": "r²SCAN+U", "program": "dft", "energy_above_hull_meV_per_atom": 19, "magnetic_order": "antiferromagnetic"}, "notes_on_the_results": {"notes": ["Every transition is moved up by 1.39 eV, which makes the least direct gap 3.19 eV, as in HSE06. The band gap in HSE06 is 3.17 eV, and without phonons nothing is absorbed between the two.", "The transition across r²SCAN+U's least direct gap is forbidden or nearly so: its Kane energy 2|p|²/m is under 0.01 eV. No transition at that point up to 3.0 eV higher has a mean Kane energy of 1 eV.", "Some polarisation reaches 1 per μm at 3.22 eV, and at 3.34 eV all of them do, a spread of 0.12 eV. The first polarisation lies at 42° from b and the last at 62° from b, 39° apart. In between, the strongest absorption falls back to 1.2 per μm, at 3.28 eV.", "Up to 10 eV, the mean ε₂, smoothed by 0.1 eV, has 5 peaks, of which the lowest in energy and the most prominent are 4.1 at 3.9 eV, 2.9 at 5.6 eV, 2.7 at 6.2 eV and 1.8 at 7.3 eV.", "Sunlight (AM1.5G) offers 1.2 mA/cm² above the band gap of 3.17 eV, of which a film 500 nm thick on a mirror, with no reflection at its front, absorbs 0.9. With only the radiative loss of a perfect absorber with that gap, a film's efficiency would be 2.4%."]}, "run_times": {"this_property": ["HSE06 single point with band energies (28 atoms, 18 k-points, bands at 9 k-points, spin-polarised): 98 s on 16 vCPUs (Intel Xeon).", "r²SCAN+U single point with independent-particle optics (28 atoms, 120 k-points, 60-point k-mesh for the optics, 228 bands, k·p interpolation between the k-points, spin-polarised): 92 s on 16 vCPUs (AMD EPYC).", "r²SCAN+U single point with independent-particle optics (28 atoms, 120 k-points, 1 k-point for the optics, 60 empty bands, spin-polarised): 2.1 min on 16 vCPUs (AMD EPYC).", "Together these used 84 vCPU-minutes."]}}